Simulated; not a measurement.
{"formula": "K2SnS2", "space_group": "P2_1/c", "property": "electric field gradients and quadrupole couplings", "method": {"name": "r²SCAN+rVV10", "program": "dft", "known_error": "In our tests on 74 crystals, 83 quadrupole couplings of various elements lay typically 10% from the measured ones, and within 25% four times in five, though small ones can be far off."}, "notes": ["The gradients are for atoms at rest. Vzz is the tensor's principal value of largest size. A coupling is the size of eQVzz/h, for the isotope's tabulated quadrupole moment Q (Stone, IAEA, INDC(NDS)-0833, 2021). A site's number counts its element's sites in the structure's order.", "Spin–orbit coupling is left out, which can move the gradients at and beside Sn. In our tests it moved some heavy elements' by next to nothing, and Bi's in Bi₂Se₃ by over half.", "The remaining notes are on the crystal's structure and ground state.", "The gap in r²SCAN+rVV10 is typically 20 to 30% too narrow, by our tests."], "caution": "Some of these results are doubtful; see the notes after them.", "values": {"sites": {"K1": {"Vzz_1e21_V_per_m2": -1.24, "asymmetry": 0.82, "Vzz_axis": "at 83° to its shortest bond (to S)", "isotope": "39K", "quadrupole_coupling_size_MHz": 1.8, "highest_NQR_line_MHz": 0.996}, "K2": {"Vzz_1e21_V_per_m2": 1.62, "asymmetry": 0.59, "Vzz_axis": "at 65° to its shortest bond (to S)", "isotope": "39K", "quadrupole_coupling_size_MHz": 2.37, "highest_NQR_line_MHz": 1.25}, "Sn": {"Vzz_1e21_V_per_m2": -18.6, "asymmetry": 0.44}, "S1": {"Vzz_1e21_V_per_m2": 7.98, "asymmetry": 0.21, "isotope": "33S", "quadrupole_coupling_size_MHz": 13.4, "highest_NQR_line_MHz": 6.74}, "S2": {"Vzz_1e21_V_per_m2": -10.0, "asymmetry": 0.6, "isotope": "33S", "quadrupole_coupling_size_MHz": 16.8, "highest_NQR_line_MHz": 8.88}}}, "structure": {"cell": {"a": 10.209, "b": 7.988, "c": 7.825, "beta": 106.45}, "sites": [["K", "4e", 0.0395, 0.2364, 0.0223], ["K", "4e", 0.3174, 0.636, -0.0046], ["Sn", "4e", 0.3501, 0.14, 0.934], ["S", "4e", 0.147, 0.5452, 0.282], ["S", "4e", 0.4625, 0.5455, 0.7008]], "relaxed_in": "r²SCAN+rVV10", "starting_structure": "a calculated one from the Alexandria database"}, "ground_state": {"method": "r²SCAN+rVV10", "program": "dft", "energy_above_hull_meV_per_atom": 60, "magnetic_order": "none"}, "notes_on_the_results": {"notes": ["Where the asymmetry is near 1, Vzz's sign and axis say little."]}, "run_times": {"this_property": ["r²SCAN+rVV10 single point with electric field gradients (20 atoms, 72 k-points): 26 s on 16 vCPUs (Intel Xeon)."]}}